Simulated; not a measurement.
{"formula": "CsAuBr3", "space_group": "I4/mmm", "property": "orbital make-up of the electronic states", "method": {"name": "r²SCAN+rVV10, with Löwdin's projections of the states", "program": "our DFT code", "known_error": "In our tests on 61 crystals, our DFT code and VASP agreed within 0.05 eV on a centre and 1 point on a share nine times in ten, but another choice of orbitals often changes a share by 10 to 60% of itself, and typically moves a centre by 0.1 eV, or by 0.3 for an early metal's d and 0.7 for a metal's p."}, "notes": ["Our DFT code projects the states on free atoms' orbitals, made orthogonal by Löwdin's method, and our own script averages over energy, so counts and shares are approximate.", "A shell's centre is the mean energy of the middle 80% of its filled states, over all its element's atoms, and its marks are the means around their 10% and 90% points. Its count includes its share of the bonds, so a formally empty shell has one too.", "Energies are from the valence-band top, and states are counted down to −12 eV, or −17 for Cs 5p and Br 4p. A shell may have gaps between its marks, so its centre is a mean and needn't be a level. Weight in a distant band can pull a mark far out, and the centre too.", "The shares of the highest filled and the lowest empty state are means over any states that are degenerate with them. Those within 0.3 eV can differ, since a flatter band nearby can outweigh that state.", "The rest of the states lies in shells that aren't named, such as most elements' outer s, or in no orbital, as between the atoms. Most metals' empty p shells aren't projected on, so their neighbours' counts and shares take in part of that weight.", "The empty d shell of Cs isn't projected on, so the other atoms' shares take in part of that weight.", "These states are calculated without spin–orbit coupling, which would split Au 5d, Br 4p and Cs 5p."], "caution": "The crystal's structure or ground state is in some doubt; see the notes after the results.", "structure": {"cell": {"a": 7.677, "c": 11.26}, "sites": [["Cs", "4d", 0, 0.5, 0.25], ["Au", "2a", 0, 0, 0], ["Au", "2b", 0, 0, 0.5], ["Br", "4e", 0, 0, 0.2174], ["Br", "8h", 0.2704, 0.2704, 0]], "relaxed_in": "r²SCAN+rVV10", "starting_structure": "a calculated one from the Materials Project"}, "values": {"filled_shells": {"Cs 5p": {"electrons_per_atom": 6.0, "centre_eV": -7.52, "lower_mark_eV": -7.6, "upper_mark_eV": -7.5}, "Au 5d": {"electrons_per_atom": 9.4, "centre_eV": -3.53, "lower_mark_eV": -5.4, "upper_mark_eV": -1.4}, "Br 4p": {"electrons_per_atom": 5.5, "centre_eV": -2.38, "lower_mark_eV": -5.0, "upper_mark_eV": -1.1}}, "shares_within_0.3_eV_of_the_valence_band_top_percent": {"Br 4p": 50, "Au 5d": 31, "the rest": 20}, "shares_within_0.3_eV_of_the_conduction_band_bottom_percent": {"Br 4p": 64, "Au 5d": 31, "the rest": 5}, "shares_of_the_highest_filled_state_percent": {"Br 4p": 49, "Au 5d": 31, "the rest": 19}, "shares_of_the_lowest_empty_state_percent": {"Br 4p": 66, "Au 5d": 29, "the rest": 5}}, "ground_state": {"method": "r²SCAN+rVV10", "program": "our DFT code", "energy_above_hull_meV_per_atom": 0, "magnetic_order": "none"}, "notes_on_the_results": {"notes": ["The highest energy at which Cs 5p holds most of the states is −7.42 eV, and the next band begins 1.10 eV above that.", "The remaining notes are on the crystal's structure and ground state.", "In r²SCAN+rVV10, a gap as narrow as this crystal's is often half the real one, or less."]}, "run_times": {"this_property": ["Our DFT code, r²SCAN+rVV10 single point with density of states (10 atoms, 5×5×5 k-mesh, 10×10×10 k-mesh for the density of states): 17 s on 16 vCPUs (AMD EPYC)."]}}